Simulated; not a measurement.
{"formula": "GaSbO3", "space_group": "Cc", "property": "elastic stiffness", "method": {"name": "r²SCAN, from the stresses under strains of about 1% with the atoms relaxed, at 0 K", "program": "dft", "known_error": "In our tests of r²SCAN on semiconductors and insulators without moments, the bulk modulus was typically 6% from the measured one (167 crystals), and the shear modulus 4%, mostly too high (57)."}, "notes": ["The constants are the independent ones, in Voigt's notation, with x along a and y in the plane of a and b.", "The first three moduli are a polycrystal's, as Hill's means of Reuss's and Voigt's bounds, and they give the sound speeds and the Debye temperature. The hydrostatic bulk modulus is a single crystal's, in the limit of zero pressure. The minimum conductivity is Cahill's estimate of what vibrations alone would carry in the same solid fully disordered, at high temperature, and isn't the crystal's.", "An elastically stable crystal can still have unstable vibrations.", "The values leave out spin–orbit coupling.", "The remaining notes are on the crystal's structure and ground state.", "The gap in r²SCAN is typically 20 to 30% too narrow, by our tests."], "caution": "Some of these results are doubtful; see the notes after them.", "structure": {"cell": {"a": 10.311, "b": 5.577, "c": 5.549, "beta": 111.82}, "sites": [["Ga", "4a", 0, 0.1731, 0], ["Sb", "4a", 0.2072, 0.3154, 0.633], ["O", "4a", 0.0574, 0.085, 0.3465], ["O", "4a", 0.0766, 0.4371, 0.9093], ["O", "4a", 0.3078, 0.3545, 0.3731]], "relaxed_in": "r²SCAN", "starting_structure": "a calculated one from the Alexandria database"}, "values": {"bulk_modulus_GPa": 42.5, "shear_modulus_GPa": 39.2, "young_modulus_GPa": 90.0, "poisson_ratio": 0.15, "elastically_stable": true, "elastic_constants_GPa": {"C11": 165, "C12": 64.9, "C13": 9.3, "C22": 131, "C23": -8.0, "C33": 49.7, "C44": 32.4, "C55": 37.4, "C66": 47.5, "C15": -18.3, "C25": -3.7, "C35": -3.5, "C46": -2.1}, "density_g_per_cm3": 5.37, "hydrostatic_bulk_modulus_GPa": 31.8, "bulk_modulus_bounds_GPa": [31.8, 53.1], "shear_modulus_bounds_GPa": [36.4, 42.1], "universal_anisotropy_index": 1.4, "bulk_over_shear_modulus": 1.08, "young_moduli_along_x_y_z_GPa": [122, 103, 47.8], "linear_compressibilities_along_x_y_z_per_TPa": [2.16, 7.96, 21.3], "longitudinal_sound_speed_km_per_s": 4.2, "transverse_sound_speed_km_per_s": 2.7, "mean_sound_speed_km_per_s": 2.97, "debye_temperature_K": 360, "minimum_lattice_thermal_conductivity_W_per_m_K": 0.89}, "ground_state": {"method": "r²SCAN", "program": "dft", "energy_above_hull_meV_per_atom": 67, "magnetic_order": "none"}, "notes_on_the_results": {"notes": ["The crystal is so anisotropic that its polycrystal's bulk modulus, and what follows from that, is only a rough guide."]}, "run_times": {"this_property": ["r²SCAN relaxation in a fixed cell for the elastic constants, 9 runs (10 atoms, 135 k-points): from 9 s (3 steps) to 23 s (7 steps) on 16 vCPUs (AMD EPYC), summing to 2.6 min."]}}